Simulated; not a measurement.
{"material": "amorphous Sn₇₅Zn₁₄In₁₁ oxide", "family": "amorphous oxide semiconductors", "design": {"base": "Sn", "second": "Zn", "second_percent": 14, "third": "In", "third_percent": 11, "fourth": null, "fourth_percent": 0}, "nominal_atomic_percent": {"In": 3.92, "O": 64.35, "Sn": 26.74, "Zn": 4.99}, "method": "One cell of this glass, which learned potentials quenched from the melt and DFT then relaxed. One cell's values scatter about the glass's. Springs kept the hot anions from pairing. So fast a quench leaves more disorder than a real glass has, and the composition may really crystallise or unmix. VASP then calculated the cells in r²SCAN+rVV10 at one k-point, without spin. A cell counts as relaxed if no force is over 0.15 eV/Å. A learned potential proposes how the ions follow a strain or a field, and directions in which it slides are pinned. That can leave one cell's modulus a fifth too high. The moduli are Voigt's averages, an upper bound. Neighbours are counted within 1.32 times the cation's usual distance to its three nearest anions, and their means are over the cations. The mean bond length averages each kind of bond's median. The formation energy is from the elements' crystals and molecules, whose runs had their own cutoff and k-meshes, with no correction. The electrons' responses are plain r²SCAN's. ε∞ is from our DFT code, by perturbation theory on a 3×3×3 mesh, with the cells as VASP had relaxed them. The ions' part of κ is VASP's, with Born charges from a finite field at one k-point. The spectrum is VASP's, of independent electrons on a 3×3×3 mesh, with the empty bands raised by HSE06's shift. Tauc's line is fitted where α is 30,000 to 200,000 per cm, and no gap is given where it ends well below the cells' lowest transitions. The index is at 633 nm, from our DFT code's ε∞, with that spectrum's dispersion.", "check_against_measurements": {"summary": "Against measurements on dense films and bulk glasses of oxides and oxynitrides, this method's mean error, and its root-mean-square error in a change, were: density 1% low and 5% (45 cases); Young's modulus 18% low and 21% (29 cases); index 1% high and 3% (34 cases); dielectric constant κ 3% low and 37% (76 cases); Tauc gap 13% low and 23% (31 cases, and 1 with no value). Over amorphous materials of all sorts, they were 1% high and 2% for 50 bond lengths, and 1% high and 13% for 53 coordination numbers. No formation energy or thermal conductivity was compared. Those cases had ε∞ from VASP's finite field at one k-point, so the index and κ with our DFT code's ε∞ haven't been compared with measurements.", "properties": {"density": {"bar": "met", "least_change_taken_as_resolved": "12%"}, "Young's modulus": {"bar": "missed, with an error in a change of 21% (23% among films), against a bar of 11% and 64% for predicting no change", "least_change_taken_as_resolved": "26%"}, "refractive index": {"bar": "missed, with an error in a change of 4.1% among films, against a bar of 3.5% and 19% for predicting no change", "least_change_taken_as_resolved": "7%"}, "dielectric constant κ": {"bar": "missed, with an error in a change of 37% (45% among films), against a bar of 15% and 90% for predicting no change", "least_change_taken_as_resolved": "57%"}, "mean bond length": {"bar": "missed, with an error in a change of 2.7% among films, against a bar of 2% and 22% for predicting no change", "least_change_taken_as_resolved": "4%"}, "mean coordination number": {"bar": "missed, with an error in a change of 13% (15% among films), against a bar of 10% and 69% for predicting no change", "least_change_taken_as_resolved": "17%"}}}, "atoms_in_the_cell": {"In": 4, "O": 65, "Sn": 27, "Zn": 5}, "density_g_per_cm3": 6.662, "youngs_modulus_gpa": 120.477, "mean_coordination": 5.75, "mean_bond_length_angstrom": 2.08, "formation_energy_ev_per_atom": -1.749, "static_dielectric_constant": 16.441, "refractive_index": 2.151, "bulk_modulus_gpa": 113.555, "shear_modulus_gpa": 45.526, "electronic_dielectric_constant": 4.39, "hse06_gap_between_levels_at_gamma_ev": 2.336, "failures": [], "structure_from_the_learned_potential": {"cubic_cell_side_angstrom": 10.86, "positions_angstrom": {"In": [[2.164, 4.252, 4.315], [2.052, 6.11, 1.324], [1.851, 9.273, 0.665], [8.686, 7.813, 1.099]], "O": [[8.069, 9.458, 2.18], [8.17, 10.74, 7.957], [10.263, 4.352, 8.812], [3.074, 5.78, 3.269], [4.421, 3.241, 1.451], [4.333, 6.346, 8.659], [6.061, 9.705, 10.167], [6.514, 0.366, 6.038], [0.697, 10.238, 4.404], [1.636, 8.478, 8.346], [10.509, 8.089, 3.467], [10.029, 9.413, 6.762], [4.881, 1.077, 10.822], [2.135, 8.082, 5.649], [3.8, 3.734, 7.219], [6.067, 8.868, 5.35], [6.476, 4.402, 2.885], [2.069, 0.01, 2.047], [0.865, 7.434, 0.118], [3.398, 1.042, 5.707], [5.222, 9.867, 1.974], [8.836, 6.145, 2.285], [9.829, 3.577, 0.851], [4.961, 4.117, 9.687], [1.87, 5.765, 7.854], [6.706, 5.775, 5.606], [9.962, 1.064, 2.097], [4.008, 6.424, 5.857], [6.574, 3.297, 6.659], [10.592, 10.04, 9.369], [2.544, 0.179, 10.334], [2.851, 8.035, 2.175], [7.287, 5.567, 8.581], [8.206, 0.029, 10.651], [6.609, 7.319, 0.433], [2.103, 2.881, 8.912], [7.376, 8.28, 7.619], [10.329, 1.703, 9.574], [4.32, 6.13, 0.67], [1.055, 0.789, 7.038], [9.322, 3.631, 3.59], [8.915, 1.991, 6.869], [6.827, 1.861, 1.584], [4.332, 3.738, 4.478], [10.606, 9.57, 1.213], [1.351, 2.369, 0.875], [3.653, 8.649, 10.527], [5.293, 7.216, 3.123], [4.047, 1.241, 3.002], [4.886, 0.782, 8.023], [1.228, 3.629, 6.097], [8.989, 7.85, 9.969], [1.898, 4.801, 10.574], [3.721, 9.668, 4.438], [8.805, 10.627, 4.649], [7.244, 2.434, 9.353], [4.146, 9.175, 7.649], [7.18, 4.468, 0.18], [7.101, 2.103, 4.236], [9.08, 4.767, 6.324], [0.786, 4.775, 2.656], [10.083, 6.85, 7.63], [0.384, 6.166, 5.238], [1.517, 2.265, 3.746], [8.557, 7.653, 5.275]], "Sn": [[10.083, 0.324, 0.138], [4.837, 8.092, 1.217], [0.499, 3.352, 10.156], [7.892, 9.565, 6.05], [4.267, 10.3, 9.459], [0.069, 2.814, 2.462], [2.391, 2.198, 7.027], [8.259, 3.17, 5.378], [3.043, 7.458, 7.43], [5.145, 4.662, 6.07], [8.215, 4.297, 1.919], [5.892, 5.944, 10.011], [6.852, 1.482, 7.655], [3.158, 4.654, 8.982], [6.736, 10.685, 1.07], [2.412, 0.349, 4.001], [10.151, 0.427, 7.746], [4.766, 10.294, 6.081], [5.518, 2.565, 3.213], [9.896, 10.073, 3.129], [0.136, 5.119, 6.994], [3.176, 1.406, 1.08], [8.083, 6.538, 6.971], [0.158, 8.327, 5.408], [10.821, 7.985, 9.2], [3.511, 7.636, 4.145], [5.911, 2.806, 10.85]], "Zn": [[7.723, 9.263, 9.268], [6.769, 7.347, 4.358], [4.84, 5.296, 2.386], [8.367, 4.007, 9.09], [10.308, 6.073, 3.543]]}}, "structure_relaxed_by_dft": {"cubic_cell_side_angstrom": 10.784, "positions_angstrom": {"In": [[2.052, 4.262, 4.347], [2.134, 6.031, 1.307], [1.777, 9.176, 0.687], [8.699, 7.779, 1.14]], "O": [[8.087, 9.219, 2.666], [8.261, 10.683, 8.148], [10.186, 4.301, 8.737], [3.082, 5.698, 3.195], [4.414, 3.441, 1.52], [4.301, 6.449, 8.596], [5.791, 10.041, 9.237], [6.524, 0.504, 6.382], [0.679, 10.29, 4.508], [1.892, 8.532, 8.421], [10.624, 7.998, 3.542], [10.047, 9.504, 6.71], [4.669, 1.339, 10.588], [2.048, 7.992, 5.567], [3.99, 3.809, 7.19], [6.344, 9.112, 5.125], [6.402, 4.303, 3.225], [1.841, 0.009, 1.984], [0.918, 7.348, 0.119], [3.51, 1.079, 5.447], [5.349, 10.02, 1.752], [8.611, 6.09, 2.4], [9.683, 3.556, 0.921], [4.883, 4.23, 9.664], [1.854, 5.796, 7.763], [6.642, 6.041, 5.566], [9.739, 0.944, 2.089], [4.012, 6.382, 5.7], [6.68, 3.152, 6.064], [10.585, 9.933, 9.374], [2.292, 0.14, 10.2], [2.868, 8.01, 2.129], [7.171, 5.425, 8.436], [7.899, 10.512, 0.202], [6.614, 7.666, 0.135], [2.104, 2.925, 8.876], [7.373, 8.204, 7.634], [10.176, 1.663, 9.602], [4.425, 6.249, 0.652], [1.38, 0.668, 7.245], [9.017, 3.151, 3.621], [9.228, 2.042, 6.801], [6.982, 2.166, 1.513], [4.155, 3.659, 4.537], [10.377, 9.362, 1.258], [1.292, 2.404, 0.894], [3.683, 8.722, 10.487], [5.337, 7.28, 3.057], [3.848, 1.246, 2.773], [4.288, 0.994, 7.925], [1.407, 3.489, 6.185], [9.036, 7.691, 9.913], [1.874, 4.818, 10.488], [3.714, 9.564, 4.235], [8.749, 0.086, 4.736], [7.077, 2.504, 9.208], [4.129, 9.17, 7.222], [6.908, 4.673, 0.425], [6.54, 1.199, 3.819], [9.0, 4.757, 6.472], [0.708, 4.7, 2.645], [10.272, 6.961, 7.428], [0.444, 5.868, 5.144], [1.399, 2.247, 3.756], [8.685, 7.723, 5.327]], "Sn": [[9.814, 0.2, 0.133], [4.882, 8.199, 1.21], [0.448, 3.362, 10.109], [7.991, 9.588, 6.258], [3.74, 10.111, 9.04], [10.756, 2.742, 2.473], [2.716, 2.112, 7.087], [8.047, 2.008, 5.144], [3.085, 7.403, 7.255], [5.3, 4.632, 5.887], [8.031, 4.15, 2.015], [5.905, 5.995, 9.892], [6.419, 0.888, 8.346], [3.143, 4.698, 8.88], [7.042, 0.124, 2.028], [2.343, 0.378, 3.909], [10.281, 0.511, 7.756], [4.855, 10.317, 5.716], [5.217, 2.614, 3.205], [9.985, 9.954, 3.238], [0.169, 4.92, 6.95], [3.023, 1.358, 0.908], [8.057, 6.47, 6.944], [0.051, 7.997, 5.569], [0.093, 7.926, 9.133], [3.454, 7.54, 4.057], [5.818, 2.939, 0.02]], "Zn": [[7.488, 8.999, 9.436], [6.92, 7.482, 4.199], [4.954, 5.33, 2.316], [8.306, 3.609, 8.035], [10.244, 6.021, 3.443]]}}, "run_times": ["r²SCAN response to a field in our DFT code, 4 runs (101 atoms): 29 to 33 s each on one H100."]}